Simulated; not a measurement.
{"material": "amorphous Al₀.₇Ga₀.₃O₁.₅ on Ge", "family": "amorphous insulators on silicon, germanium and other cubic channels", "design": {"channel": "Ge", "host": "Al", "guest": "Ga", "share": 0.3, "nitrogen": 0}, "what": "one periodic stack of amorphous Al₀.₇Ga₀.₃O₁.₅ and Ge(001), with two interfaces", "formula": "Al42Ga18Ge88O106", "method": "A stack is periodic, with two abrupt interfaces on Ge(001), and has no native oxide, interlayer, hydrogen or fixed charge. The insulator has just enough extra anions to take the electrons of the faces' cut bonds. The insulator was melted and quenched between the faces by the learned potential PET-MAD, with every mass set to 25 u, under restraints that keep the channel whole, its back bonds free of anions, the anions apart and the film unpolarised. Then r²SCAN relaxed it for up to about eight steps at one k-point, with the channel's inner planes held, and lined up the two sides by the potentials at their atoms. The insulator's edges are medians over 6 cells of the glass alone, which PET-MAD quenched and r²SCAN relaxed. They are from PBE0 with 1/ε∞ of exact exchange, in one snapshot of PET-MAD's zero-point and 300 K vibrations. The channel's edges are HSE06's at r²SCAN's lattice, with the valence edge raised as spin–orbit coupling raises r²SCAN's. The code is our DFT code, but for the channel's lattice and spin–orbit shift and the glass's ε∞, which are VASP's.", "check_against_measurements": {"summary": "This method failed its check, against internal photoemission from one group on 12 channels and photoemission from seven groups on silicon. Between channels, a change in the insulator's conduction edge over the channel's valence edge was 0.68 eV off (root mean square), where 0.5 was allowed and predicting no change gives 0.70. A change of insulator was 0.69 eV off for electrons, against 0.64, and 0.87 for holes, against 0.92. Without silica, both were about twice as far off as predicting no change. Against internal photoemission, the conduction edges of insulators other than silica lay 0.5 eV too low on silicon, on average, and 0.5 eV too high on germanium. Barriers for holes were 0.7 eV too high on average, and Al₂O₃'s and HfO₂'s on silicon 0.9 to 2.3 eV too high. Nine of the alloy channels weren't compared, SiGe among them. The channel's gap, which the barrier for electrons subtracts, is unchecked, as are the density, the permittivity and the bonds.", "properties": {}}, "caveats": ["The potential feels no long-range field, and it sets where the ions near the interface end up, and so the interface's dipole. Melting eight pairs again in r²SCAN moved their mean barriers by up to 0.7 eV, and the standard errors leave that out.", "A stack has a gap if r²SCAN gives it over 0.3 eV at its one k-point. The others are averaged in, and the mean is unsound if they are the majority.", "By our own rule, a cell is partly crystallised if its cations' strongest Bragg peak is over half a perfect crystal's. Glassy ones have 0.15 to 0.4 of it, and some lie between.", "The hybrid's gaps of these glasses can miss those of real films by about 2 eV either way. Silica's is 9.9 eV against a measured 8.9 (Afanas'ev and Stesmans, 2000)."], "against_photoemission": "This very pair wasn't compared. In the check's Al₂O₃ on Ge, the insulator's conduction edge over the channel's valence edge is 0.58 eV above one group's measured value, and the barrier for holes is 0.48 eV above what follows from that group's gap of the insulator. This design may miss by another amount.", "this_stack": {"electron_barrier_ev": 2.079, "hole_barrier_ev": 3.513, "r2scan_gap_at_one_k_point_ev": 0.625}, "mean_of_all_stacks": {"electron_barrier_ev": 1.728, "hole_barrier_ev": 3.863, "percent_with_a_gap": 100.0}, "partly_crystallised": false, "strongest_bragg_peak_of_the_cations": 0.194, "mean_atom_of_the_channel_faces": {"bonds_to_insulator_anions": 2.188, "bonds_to_insulator_cations": 0.062, "bonds_along_the_face": 0.0, "share_with_under_four_bonds": 0.0}, "largest_force_left_ev_angstrom": 0.108, "quench_ps": 13.8, "structure_from_learned_potential": {"lattice_angstrom": [[11.361, 0.0, 0.0], [0.0, 11.361, 0.0], [0.0, 0.0, 32.264]], "sites_fractional": [["Ge", 0.9549, 0.9695, 0.4332], ["Ge", 0.2728, 0.2646, 0.466], ["Ge", 0.9872, 0.4843, 0.4452], ["Ge", 0.238, 0.7632, 0.4451], ["Ge", 0.5298, 0.0359, 0.4398], ["Ge", 0.7382, 0.2567, 0.4392], ["Ge", 0.5458, 0.5535, 0.4395], ["Ge", 0.7522, 0.758, 0.4314], ["Ge", 0.1411, 0.3749, 0.405], ["Ge", 0.3718, 0.1442, 0.4022], ["Ge", 0.1172, 0.8728, 0.3946], ["Ge", 0.3846, 0.6511, 0.4003], ["Ge", 0.6224, 0.3888, 0.3947], ["Ge", 0.8722, 0.136, 0.3951], ["Ge", 0.6226, 0.8866, 0.3936], ["Ge", 0.883, 0.6216, 0.396], ["Ge", 0.0113, 0.2578, 0.355], ["Ge", 0.253, 0.0058, 0.3554], ["Ge", 0.0004, 0.7468, 0.3508], ["Ge", 0.258, 0.5068, 0.3574], ["Ge", 0.4989, 0.2541, 0.353], ["Ge", 0.7521, 0.0073, 0.3513], ["Ge", 0.5034, 0.7571, 0.3509], ["Ge", 0.7547, 0.5021, 0.3517], ["Ge", 0.125, 0.125, 0.3081], ["Ge", 0.375, 0.375, 0.3081], ["Ge", 0.125, 0.625, 0.3081], ["Ge", 0.375, 0.875, 0.3081], ["Ge", 0.625, 0.125, 0.3081], ["Ge", 0.875, 0.375, 0.3081], ["Ge", 0.625, 0.625, 0.3081], ["Ge", 0.875, 0.875, 0.3081], ["Ge", 0.0, 0.0, 0.2641], ["Ge", 0.25, 0.25, 0.2641], ["Ge", 0.0, 0.5, 0.2641], ["Ge", 0.25, 0.75, 0.2641], ["Ge", 0.5, 0.0, 0.2641], ["Ge", 0.75, 0.25, 0.2641], ["Ge", 0.5, 0.5, 0.2641], ["Ge", 0.75, 0.75, 0.2641], ["Ge", 0.125, 0.375, 0.2201], ["Ge", 0.375, 0.125, 0.2201], ["Ge", 0.125, 0.875, 0.2201], ["Ge", 0.375, 0.625, 0.2201], ["Ge", 0.625, 0.375, 0.2201], ["Ge", 0.875, 0.125, 0.2201], ["Ge", 0.625, 0.875, 0.2201], ["Ge", 0.875, 0.625, 0.2201], ["Ge", 0.0, 0.25, 0.1761], ["Ge", 0.25, 0.0, 0.1761], ["Ge", 0.0, 0.75, 0.1761], ["Ge", 0.25, 0.5, 0.1761], ["Ge", 0.5, 0.25, 0.1761], ["Ge", 0.75, 0.0, 0.1761], ["Ge", 0.5, 0.75, 0.1761], ["Ge", 0.75, 0.5, 0.1761], ["Ge", 0.125, 0.125, 0.132], ["Ge", 0.375, 0.375, 0.132], ["Ge", 0.125, 0.625, 0.132], ["Ge", 0.375, 0.875, 0.132], ["Ge", 0.625, 0.125, 0.132], ["Ge", 0.875, 0.375, 0.132], ["Ge", 0.625, 0.625, 0.132], ["Ge", 0.875, 0.875, 0.132], ["Ge", 0.0106, 0.9983, 0.0852], ["Ge", 0.253, 0.2475, 0.0842], ["Ge", 0.0067, 0.5022, 0.0891], ["Ge", 0.2549, 0.7516, 0.0831], ["Ge", 0.5054, 0.996, 0.0861], ["Ge", 0.7518, 0.2458, 0.0888], ["Ge", 0.5025, 0.4986, 0.0885], ["Ge", 0.7531, 0.7464, 0.0917], ["Ge", 0.1378, 0.3952, 0.0425], ["Ge", 0.386, 0.1192, 0.0394], ["Ge", 0.1396, 0.8833, 0.0351], ["Ge", 0.395, 0.6259, 0.0411], ["Ge", 0.6302, 0.3728, 0.046], ["Ge", 0.8857, 0.1344, 0.045], ["Ge", 0.6359, 0.8621, 0.0461], ["Ge", 0.8929, 0.643, 0.0493], ["Ge", 0.9857, 0.2929, 0.0035], ["Ge", 0.2856, 0.9933, 0.9868], ["Ge", 0.0007, 0.7574, 0.9947], ["Ge", 0.2841, 0.4963, 0.9951], ["Ge", 0.4945, 0.2709, 0.997], ["Ge", 0.7795, 0.9791, 0.0092], ["Ge", 0.5588, 0.7099, 0.9972], ["Ge", 0.767, 0.507, 0.0136], ["O", 0.0195, 0.0353, 0.4789], ["O", 0.4567, 0.4704, 0.9004], ["O", 0.7022, 0.3222, 0.489], ["O", 0.6118, 0.4237, 0.7537], ["O", 0.0914, 0.0284, 0.5491], ["O", 0.5782, 0.326, 0.8555], ["Al", 0.4809, 0.4349, 0.715], ["Al", 0.9178, 0.9891, 0.749], ["Al", 0.834, 0.7168, 0.619], ["Al", 0.5109, 0.3049, 0.6487], ["O", 0.1929, 0.356, 0.5046], ["O", 0.5282, 0.1822, 0.6171], ["O", 0.9846, 0.9349, 0.7945], ["Al", 0.0838, 0.2535, 0.6401], ["Al", 0.4104, 0.836, 0.9119], ["O", 0.5705, 0.9596, 0.5738], ["Al", 0.6348, 0.2799, 0.903], ["O", 0.7623, 0.2368, 0.6992], ["Ga", 0.1335, 0.6146, 0.8286], ["Al", 0.5376, 0.9209, 0.8321], ["Al", 0.6151, 0.8118, 0.5585], ["Ga", 0.1803, 0.0749, 0.5953], ["Al", 0.9086, 0.2067, 0.78], ["O", 0.2415, 0.3756, 0.9083], ["Al", 0.5395, 0.9333, 0.6973], ["O", 0.1576, 0.2463, 0.5892], ["O", 0.6639, 0.8894, 0.8015], ["Al", 0.7111, 0.788, 0.7618], ["O", 0.5577, 0.0754, 0.8251], ["O", 0.3761, 0.7074, 0.882], ["O", 0.928, 0.8464, 0.6453], ["O", 0.3923, 0.8349, 0.7023], ["O", 0.9422, 0.6906, 0.8386], ["Al", 0.2622, 0.4204, 0.6763], ["O", 0.5274, 0.2547, 0.9418], ["Al", 0.2781, 0.537, 0.7707], ["Al", 0.3914, 0.3332, 0.9173], ["O", 0.7472, 0.4897, 0.8379], ["O", 0.7607, 0.7271, 0.6697], ["Ga", 0.5562, 0.3363, 0.5138], ["O", 0.7265, 0.1608, 0.8929], ["O", 0.4461, 0.995, 0.6568], ["Al", 0.4647, 0.5652, 0.5374], ["O", 0.728, 0.6445, 0.7721], ["Ga", 0.833, 0.851, 0.5288], ["O", 0.8994, 0.0207, 0.6936], ["Ga", 0.0418, 0.9593, 0.6596], ["O", 0.6715, 0.6017, 0.9843], ["O", 0.0275, 0.5375, 0.4958], ["O", 0.6592, 0.6529, 0.4579], ["O", 0.3159, 0.9474, 0.8781], ["O", 0.9517, 0.6258, 0.6016], ["Al", 0.4737, 0.0401, 0.6062], ["Al", 0.4663, 0.7119, 0.7225], ["Ga", 0.6845, 0.5844, 0.6717], ["O", 0.6575, 0.1187, 0.4562], ["O", 0.9515, 0.3251, 0.9003], ["O", 0.3552, 0.8774, 0.9612], ["O", 0.5467, 0.7648, 0.9461], ["O", 0.3043, 0.0831, 0.723], ["Al", 0.1675, 0.0555, 0.7484], ["Al", 0.6607, 0.5258, 0.7932], ["O", 0.0692, 0.4718, 0.565], ["O", 0.045, 0.1054, 0.6334], ["O", 0.7628, 0.3246, 0.5661], ["O", 0.204, 0.017, 0.8031], ["O", 0.2017, 0.9489, 0.6336], ["O", 0.1275, 0.5557, 0.7773], ["O", 0.4093, 0.237, 0.7825], ["O", 0.3772, 0.369, 0.9774], ["O", 0.3145, 0.5594, 0.542], ["Al", 0.8372, 0.3608, 0.5179], ["Ga", 0.0484, 0.5092, 0.6223], ["O", 0.5474, 0.8828, 0.8842], ["O", 0.866, 0.4032, 0.9802], ["Al", 0.0107, 0.8232, 0.8296], ["O", 0.8877, 0.3725, 0.4622], ["O", 0.5909, 0.8063, 0.7275], ["O", 0.7589, 0.7986, 0.5806], ["O", 0.1695, 0.5268, 0.656], ["Ga", 0.1149, 0.2807, 0.9121], ["O", 0.5969, 0.1727, 0.5422], ["O", 0.3889, 0.6502, 0.7645], ["Ga", 0.8063, 0.3318, 0.6511], ["O", 0.272, 0.1017, 0.9484], ["O", 0.3854, 0.203, 0.8805], ["Al", 0.2727, 0.8921, 0.828], ["Al", 0.9576, 0.0961, 0.5283], ["O", 0.944, 0.1662, 0.8323], ["Al", 0.9507, 0.5962, 0.544], ["O", 0.1295, 0.9463, 0.7107], ["Al", 0.856, 0.4283, 0.925], ["O", 0.6932, 0.6547, 0.885], ["O", 0.0138, 0.9265, 0.8712], ["O", 0.0691, 0.2347, 0.964], ["O", 0.9039, 0.0646, 0.9236], ["Al", 0.2822, 0.092, 0.8946], ["O", 0.1906, 0.2862, 0.6755], ["O", 0.8316, 0.8579, 0.7386], ["O", 0.3, 0.5507, 0.8286], ["O", 0.8036, 0.0904, 0.7688], ["O", 0.5286, 0.6923, 0.5538], ["Ga", 0.3068, 0.5558, 0.8956], ["O", 0.2094, 0.6173, 0.4595], ["O", 0.9465, 0.744, 0.5269], ["O", 0.7233, 0.5801, 0.6155], ["Al", 0.4331, 0.1661, 0.7359], ["Ga", 0.1953, 0.5319, 0.5085], ["O", 0.251, 0.1191, 0.4926], ["O", 0.4116, 0.4186, 0.6572], ["O", 0.5434, 0.57, 0.8269], ["O", 0.965, 0.36, 0.6375], ["Ga", 0.4002, 0.1141, 0.523], ["O", 0.1396, 0.591, 0.8851], ["O", 0.5358, 0.584, 0.6984], ["O", 0.2746, 0.5857, 0.9522], ["O", 0.345, 0.0687, 0.5744], ["Al", 0.6546, 0.7864, 0.9068], ["O", 0.5428, 0.0497, 0.7372], ["Al", 0.7465, 0.3622, 0.7324], ["O", 0.5025, 0.2737, 0.7033], ["Ga", 0.0628, 0.0518, 0.8345], ["O", 0.1416, 0.1459, 0.878], ["Al", 0.1596, 0.9937, 0.5004], ["O", 0.9646, 0.2527, 0.5302], ["O", 0.5578, 0.4452, 0.5575], ["O", 0.1627, 0.782, 0.8252], ["O", 0.8894, 0.8916, 0.9814], ["O", 0.7764, 0.4605, 0.6908], ["O", 0.0427, 0.6081, 0.9789], ["O", 0.0277, 0.1266, 0.7565], ["Ga", 0.4173, 0.6706, 0.8241], ["Al", 0.0421, 0.6299, 0.9245], ["Al", 0.6462, 0.0262, 0.5241], ["O", 0.7788, 0.1652, 0.6249], ["Al", 0.0972, 0.3258, 0.548], ["O", 0.706, 0.4122, 0.9143], ["O", 0.2312, 0.8659, 0.4866], ["O", 0.0165, 0.7827, 0.9355], ["Al", 0.7041, 0.4699, 0.5783], ["Al", 0.8268, 0.6076, 0.86], ["O", 0.4153, 0.2633, 0.4982], ["Ga", 0.4745, 0.2211, 0.8315], ["Al", 0.9364, 0.9087, 0.9197], ["Ga", 0.2927, 0.951, 0.6819], ["O", 0.7752, 0.8863, 0.9082], ["O", 0.4963, 0.4913, 0.4864], ["Ga", 0.6548, 0.0451, 0.7787], ["O", 0.687, 0.9688, 0.6764], ["O", 0.65, 0.3603, 0.629], ["O", 0.3273, 0.4496, 0.7291], ["O", 0.8208, 0.0271, 0.5331], ["Ga", 0.8904, 0.1836, 0.8844], ["O", 0.6756, 0.8715, 0.5109], ["O", 0.8557, 0.863, 0.4569], ["O", 0.6852, 0.0449, 0.9716], ["O", 0.9069, 0.563, 0.9069], ["Al", 0.8138, 0.8686, 0.6834], ["Al", 0.6052, 0.4965, 0.8725], ["O", 0.4148, 0.8427, 0.8125], ["Al", 0.7474, 0.0346, 0.9237], ["O", 0.4953, 0.0094, 0.4942], ["Al", 0.668, 0.2225, 0.5914], ["Al", 0.7741, 0.0995, 0.6737], ["O", 0.8467, 0.3387, 0.7711], ["O", 0.8198, 0.5101, 0.5382]]}, "structure_after_r2scan": {"lattice_angstrom": [[11.361, 0.0, 0.0], [0.0, 11.361, 0.0], [0.0, 0.0, 32.264]], "sites_fractional": [["Ge", 0.9443, 0.9623, 0.4322], ["Ge", 0.2583, 0.2542, 0.4634], ["Ge", 0.9762, 0.4796, 0.4443], ["Ge", 0.2304, 0.7558, 0.4447], ["Ge", 0.5223, 0.0316, 0.4371], ["Ge", 0.7285, 0.2543, 0.4366], ["Ge", 0.5375, 0.5493, 0.4385], ["Ge", 0.7437, 0.7517, 0.4297], ["Ge", 0.1336, 0.3769, 0.405], ["Ge", 0.3658, 0.1395, 0.4012], ["Ge", 0.1098, 0.8669, 0.395], ["Ge", 0.3808, 0.6523, 0.4002], ["Ge", 0.6164, 0.388, 0.3937], ["Ge", 0.8675, 0.1337, 0.3956], ["Ge", 0.6177, 0.8831, 0.3929], ["Ge", 0.8768, 0.6184, 0.3957], ["Ge", 0.009, 0.2541, 0.3549], ["Ge", 0.248, 0.0007, 0.355], ["Ge", 0.9956, 0.7425, 0.35], ["Ge", 0.2563, 0.5064, 0.3571], ["Ge", 0.4949, 0.2507, 0.3524], ["Ge", 0.7496, 0.0047, 0.3509], ["Ge", 0.5008, 0.7544, 0.3498], ["Ge", 0.751, 0.4997, 0.3507], ["Ge", 0.125, 0.125, 0.3081], ["Ge", 0.375, 0.375, 0.3081], ["Ge", 0.125, 0.625, 0.3081], ["Ge", 0.375, 0.875, 0.3081], ["Ge", 0.625, 0.125, 0.3081], ["Ge", 0.875, 0.375, 0.3081], ["Ge", 0.625, 0.625, 0.3081], ["Ge", 0.875, 0.875, 0.3081], ["Ge", 0.0, 0.0, 0.2641], ["Ge", 0.25, 0.25, 0.2641], ["Ge", 0.0, 0.5, 0.2641], ["Ge", 0.25, 0.75, 0.2641], ["Ge", 0.5, 0.0, 0.2641], ["Ge", 0.75, 0.25, 0.2641], ["Ge", 0.5, 0.5, 0.2641], ["Ge", 0.75, 0.75, 0.2641], ["Ge", 0.125, 0.375, 0.2201], ["Ge", 0.375, 0.125, 0.2201], ["Ge", 0.125, 0.875, 0.2201], ["Ge", 0.375, 0.625, 0.2201], ["Ge", 0.625, 0.375, 0.2201], ["Ge", 0.875, 0.125, 0.2201], ["Ge", 0.625, 0.875, 0.2201], ["Ge", 0.875, 0.625, 0.2201], ["Ge", 0.0, 0.25, 0.1761], ["Ge", 0.25, 0.0, 0.1761], ["Ge", 0.0, 0.75, 0.1761], ["Ge", 0.25, 0.5, 0.1761], ["Ge", 0.5, 0.25, 0.1761], ["Ge", 0.75, 0.0, 0.1761], ["Ge", 0.5, 0.75, 0.1761], ["Ge", 0.75, 0.5, 0.1761], ["Ge", 0.125, 0.125, 0.132], ["Ge", 0.375, 0.375, 0.132], ["Ge", 0.125, 0.625, 0.132], ["Ge", 0.375, 0.875, 0.132], ["Ge", 0.625, 0.125, 0.132], ["Ge", 0.875, 0.375, 0.132], ["Ge", 0.625, 0.625, 0.132], ["Ge", 0.875, 0.875, 0.132], ["Ge", 0.0073, 0.9977, 0.0852], ["Ge", 0.2495, 0.2476, 0.0846], ["Ge", 0.0044, 0.5029, 0.0892], ["Ge", 0.2526, 0.7514, 0.0837], ["Ge", 0.5027, 0.9963, 0.0865], ["Ge", 0.7489, 0.2457, 0.0891], ["Ge", 0.5005, 0.4976, 0.0888], ["Ge", 0.7508, 0.747, 0.0915], ["Ge", 0.1276, 0.3896, 0.042], ["Ge", 0.3764, 0.1133, 0.0395], ["Ge", 0.1287, 0.8744, 0.0347], ["Ge", 0.3858, 0.6197, 0.0415], ["Ge", 0.6201, 0.3658, 0.0453], ["Ge", 0.8763, 0.1291, 0.0449], ["Ge", 0.6286, 0.8595, 0.0456], ["Ge", 0.8826, 0.6348, 0.0486], ["Ge", 0.9729, 0.2867, 0.0041], ["Ge", 0.272, 0.9861, 0.9879], ["Ge", 0.993, 0.7422, 0.9943], ["Ge", 0.2729, 0.4906, 0.9958], ["Ge", 0.4789, 0.2643, 0.9973], ["Ge", 0.7699, 0.9761, 0.0084], ["Ge", 0.548, 0.7041, 0.9984], ["Ge", 0.7537, 0.5014, 0.0136], ["O", 0.0049, 0.0248, 0.4791], ["O", 0.4347, 0.4559, 0.8998], ["O", 0.6904, 0.3113, 0.4879], ["O", 0.5935, 0.4117, 0.7529], ["O", 0.0755, 0.0178, 0.5488], ["O", 0.5564, 0.3129, 0.8553], ["Al", 0.4618, 0.4235, 0.7144], ["Al", 0.8939, 0.9766, 0.7498], ["Al", 0.8177, 0.7056, 0.6189], ["Al", 0.4915, 0.2925, 0.648], ["O", 0.1755, 0.344, 0.5026], ["O", 0.5082, 0.1714, 0.6155], ["O", 0.9591, 0.9208, 0.7956], ["Al", 0.0645, 0.2427, 0.6391], ["Al", 0.3909, 0.8215, 0.9129], ["O", 0.551, 0.9468, 0.5734], ["Al", 0.612, 0.2647, 0.9027], ["O", 0.7451, 0.2247, 0.6987], ["Ga", 0.1126, 0.6016, 0.8283], ["Al", 0.5137, 0.9086, 0.8326], ["Al", 0.5979, 0.799, 0.5582], ["Ga", 0.1625, 0.0642, 0.5951], ["Al", 0.8869, 0.1936, 0.7802], ["O", 0.2195, 0.3635, 0.9095], ["Al", 0.5187, 0.9224, 0.6966], ["O", 0.1393, 0.2347, 0.5882], ["O", 0.6391, 0.8777, 0.8013], ["Al", 0.6882, 0.7767, 0.7619], ["O", 0.5311, 0.0628, 0.8246], ["O", 0.3566, 0.6942, 0.8821], ["O", 0.9082, 0.8352, 0.645], ["O", 0.3727, 0.8229, 0.7014], ["O", 0.9196, 0.6755, 0.8386], ["Al", 0.2439, 0.4084, 0.6753], ["O", 0.5053, 0.2412, 0.9419], ["Al", 0.258, 0.5265, 0.7699], ["Al", 0.369, 0.3203, 0.9181], ["O", 0.7251, 0.4753, 0.8377], ["O", 0.7423, 0.7147, 0.6691], ["Ga", 0.5428, 0.3261, 0.5114], ["O", 0.7022, 0.1453, 0.8915], ["O", 0.4255, 0.985, 0.6561], ["Al", 0.4497, 0.5513, 0.5366], ["O", 0.7045, 0.634, 0.7731], ["Ga", 0.8159, 0.8416, 0.5293], ["O", 0.878, 0.0072, 0.6938], ["Ga", 0.0214, 0.9491, 0.6597], ["O", 0.6626, 0.5998, 0.9841], ["O", 0.018, 0.5364, 0.4943], ["O", 0.6526, 0.6462, 0.4567], ["O", 0.294, 0.9343, 0.8789], ["O", 0.9354, 0.6163, 0.6005], ["Al", 0.4534, 0.0292, 0.6054], ["Al", 0.4468, 0.7003, 0.7218], ["Ga", 0.6658, 0.5722, 0.6709], ["O", 0.6504, 0.1146, 0.4498], ["O", 0.9291, 0.3115, 0.9002], ["O", 0.3386, 0.8692, 0.9616], ["O", 0.5265, 0.7514, 0.9466], ["O", 0.2828, 0.0713, 0.7237], ["Al", 0.1455, 0.0415, 0.7488], ["Al", 0.6394, 0.5127, 0.7931], ["O", 0.0487, 0.4587, 0.5637], ["O", 0.0245, 0.0947, 0.633], ["O", 0.7484, 0.3152, 0.5658], ["O", 0.1803, 0.0022, 0.8036], ["O", 0.1832, 0.9397, 0.6332], ["O", 0.1077, 0.5467, 0.7763], ["O", 0.3898, 0.2291, 0.7818], ["O", 0.3597, 0.3594, 0.978], ["O", 0.3001, 0.5393, 0.5416], ["Al", 0.8234, 0.3506, 0.5172], ["Ga", 0.029, 0.497, 0.6209], ["O", 0.5266, 0.8692, 0.8844], ["O", 0.8506, 0.3956, 0.9803], ["Al", 0.9869, 0.8094, 0.8307], ["O", 0.8765, 0.3689, 0.4617], ["O", 0.5708, 0.7953, 0.7267], ["O", 0.7412, 0.7866, 0.5805], ["O", 0.151, 0.5133, 0.6541], ["Ga", 0.0929, 0.2675, 0.912], ["O", 0.5833, 0.1619, 0.5413], ["O", 0.3704, 0.6383, 0.764], ["Ga", 0.7871, 0.3199, 0.6504], ["O", 0.2546, 0.0931, 0.9489], ["O", 0.3624, 0.1915, 0.8805], ["Al", 0.2495, 0.8783, 0.8292], ["Al", 0.9416, 0.0844, 0.5279], ["O", 0.9227, 0.1528, 0.8323], ["Al", 0.936, 0.5867, 0.5429], ["O", 0.1103, 0.9336, 0.7103], ["Al", 0.834, 0.4138, 0.9253], ["O", 0.67, 0.6405, 0.8846], ["O", 0.992, 0.9119, 0.8725], ["O", 0.048, 0.2227, 0.9637], ["O", 0.8808, 0.0523, 0.9228], ["Al", 0.2611, 0.0793, 0.8953], ["O", 0.1728, 0.2739, 0.674], ["O", 0.8082, 0.846, 0.7385], ["O", 0.2789, 0.5385, 0.8278], ["O", 0.78, 0.0784, 0.7694], ["O", 0.5117, 0.6798, 0.5526], ["Ga", 0.2868, 0.5434, 0.896], ["O", 0.2105, 0.6082, 0.4591], ["O", 0.9283, 0.7345, 0.5258], ["O", 0.7082, 0.5673, 0.6148], ["Al", 0.4115, 0.1553, 0.7356], ["Ga", 0.1833, 0.5201, 0.5067], ["O", 0.2371, 0.108, 0.4903], ["O", 0.3931, 0.4067, 0.6563], ["O", 0.5211, 0.5543, 0.8265], ["O", 0.9456, 0.3486, 0.6367], ["Ga", 0.3856, 0.1049, 0.5208], ["O", 0.1196, 0.5773, 0.885], ["O", 0.5165, 0.5725, 0.6975], ["O", 0.2657, 0.5778, 0.9524], ["O", 0.3282, 0.058, 0.5721], ["Al", 0.6336, 0.772, 0.9072], ["O", 0.5208, 0.0382, 0.7366], ["Al", 0.7292, 0.3506, 0.7319], ["O", 0.4816, 0.2617, 0.7027], ["Ga", 0.0396, 0.0369, 0.8356], ["O", 0.1202, 0.1318, 0.8785], ["Al", 0.1453, 0.9836, 0.5004], ["O", 0.9487, 0.2412, 0.5286], ["O", 0.5442, 0.4322, 0.556], ["O", 0.1394, 0.7691, 0.826], ["O", 0.8792, 0.8879, 0.9811], ["O", 0.7571, 0.4484, 0.69], ["O", 0.0331, 0.5921, 0.9778], ["O", 0.0048, 0.1118, 0.7563], ["Ga", 0.3967, 0.6572, 0.8242], ["Al", 0.0198, 0.6149, 0.9239], ["Al", 0.6288, 0.013, 0.5255], ["O", 0.7592, 0.1528, 0.6241], ["Al", 0.0816, 0.3144, 0.5465], ["O", 0.6843, 0.3964, 0.9144], ["O", 0.2185, 0.8566, 0.4866], ["O", 0.996, 0.7675, 0.9355], ["Al", 0.6901, 0.4604, 0.5766], ["Al", 0.8039, 0.5931, 0.8601], ["O", 0.4016, 0.2543, 0.4955], ["Ga", 0.4504, 0.21, 0.8315], ["Al", 0.9157, 0.8966, 0.9219], ["Ga", 0.2721, 0.9396, 0.6819], ["O", 0.7543, 0.8709, 0.9096], ["O", 0.4862, 0.4838, 0.4849], ["Ga", 0.6305, 0.0333, 0.7787], ["O", 0.6664, 0.9569, 0.6754], ["O", 0.6309, 0.3472, 0.6285], ["O", 0.3077, 0.4392, 0.7282], ["O", 0.8045, 0.0156, 0.5331], ["Ga", 0.8666, 0.1708, 0.8841], ["O", 0.659, 0.8601, 0.511], ["O", 0.8427, 0.8588, 0.4558], ["O", 0.669, 0.0373, 0.9717], ["O", 0.8843, 0.5486, 0.9069], ["Al", 0.7933, 0.8568, 0.6833], ["Al", 0.5823, 0.4807, 0.8722], ["O", 0.3913, 0.8294, 0.8131], ["Al", 0.7251, 0.0206, 0.9231], ["O", 0.4873, 0.0054, 0.4918], ["Al", 0.6502, 0.2136, 0.5905], ["Al", 0.7548, 0.0874, 0.6729], ["O", 0.8284, 0.3271, 0.7708], ["O", 0.8051, 0.5005, 0.5366]]}, "definitions": "The barrier for holes is the channel's valence edge less the insulator's, and that for electrons is the insulator's conduction edge less the channel's. By our own rule, the glass's valence edge passes over one filled level for every 20 anions, which in oxides usually puts it 0.2 to 0.7 eV under the highest, and with nitrogen can put it further. Its conduction edge passes over up to as many empty levels that are spread over fewer than ten atoms.", "run_times": ["r²SCAN and HSE06 on the channel's crystal in our DFT code (8 atoms): 44 s on 16 vCPUs (Intel Xeon).", "melt, quench and vibrations of the glass with PET-MAD, 6 runs (125 atoms): 1,809 to 3,033 s each on 4 vCPUs (AMD EPYC, Intel Xeon).", "r²SCAN relaxation of the glass in our DFT code, 6 runs (125 atoms): 130 to 569 s each on 16 vCPUs (AMD EPYC).", "levels of the glass in our DFT code, once with HSE06 and twice with dielectric-dependent PBE0, 6 runs (125 atoms): 205 to 572 s each on 16 vCPUs (AMD EPYC, Intel Xeon).", "melt and quench of the insulator on the channel with PET-MAD, 10 runs (254 atoms): 967 to 1,960 s each on 16 vCPUs (AMD EPYC, Intel Xeon).", "r²SCAN relaxation of the stack in our DFT code, 10 runs (254 atoms): 199 to 619 s each on 16 vCPUs (AMD EPYC, Intel Xeon)."]}